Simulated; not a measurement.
{"formula": "KF", "space_group": "Fm-3m", "property": "the electronic and static permittivities, Born charges and optical vibrations at Γ", "method": {"name": "the dielectric response, starting from the crystal as relaxed in BLYP", "program": "our DFT code", "run_in": "BLYP", "as_run": ["Our DFT code calculated the response to a field and the vibrations at Γ by perturbation theory in BLYP, for the relaxed crystal."], "by_quantity": ["birefringence: BLYP, of the electrons alone, at long wavelengths; in size", "refractive index: BLYP, of the electrons alone, at long wavelengths"], "in_general": "Perturbation theory gives the electronic permittivity and, except in most magnets, the Born charges. Where it can't take the ground state's functional, another stands in. Harmonic vibrations give the ions' part. Against measurements, r²SCAN's electronic permittivity was typically 5% off (HSE06's 2%), at worst 31% high or 66% low, and the top frequency 3%. Across 120 crystals, r²SCAN's static permittivity was typically 4% off below 20, and 21% above. Our DFT code gives the electrons' response and force constants. A repeat uses VASP. Our own scripts take slopes where runs give only forces or Berry phases, impose symmetry and sum rules, find the modes, and apply Gonze and Lee's formulas."}, "notes": ["Our DFT code calculated the response to a field and the vibrations at Γ by perturbation theory in BLYP, for the relaxed crystal."], "values": {"electronic_permittivity": 1.93, "static_permittivity": 6.5, "refractive_index": 1.39, "birefringence": 0, "lowest_optical_vibration_at_Γ_in_cm⁻¹": 162, "highest_vibration_at_Γ_without_the_longitudinal_shift_in_cm⁻¹": 162, "highest_vibration_at_Γ_with_the_longitudinal_shift_in_cm⁻¹": 297}, "structure": {"cell": {"a": 5.46}, "sites": [["K", "4a", 0, 0, 0], ["F", "4b", 0.5, 0.5, 0.5]], "relaxed_in": "BLYP", "starting_structure": "a measured one from the Crystallography Open Database"}, "notes_on_the_results": {"notes": ["Electronic permittivity ε∞, with the ions held: 1.93. Well below the gap and above the vibrations, the mean gives a refractive index of 1.390.", "Born charges in e, as means over directions: K +1.13, F −1.13.", "Static permittivity, with the ions free and the cell held: 6.50. The ions' part comes from the vibration at 162 cm⁻¹, whose kinetic energy is 67% F and 33% K.", "Optical vibrations at Γ, without the longitudinal shift, in cm⁻¹: 162* (×3). Those marked * are infrared-active. With the field that a long polar wave brings, the highest frequency in any direction is 297 cm⁻¹."]}, "run_times": {"this_calculation": ["Our DFT code, BLYP DFPT Γ-point phonons, permittivity and Born charges with their ground state (2 atoms, 6×6×6 k-mesh): 4 s on 4 vCPUs (Intel Xeon)."]}}